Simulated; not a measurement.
{"formula": "VRhGe", "space_group": "Pnma", "property": "magnetic moments under pressure", "method": {"name": "r²SCAN, from cells of slightly less and more volume with the shape and atoms relaxed, at 0 K", "program": "dft", "known_error": "In our tests of r²SCAN on three strongly magnetic metals, the net moment's fall with pressure was within 12% of the measured one in two of them, but three times too small in YFe₂, and in 29 crystals whose d ln m/d ln V was 1 or more, another meta-GGA found no magnetic order in half, and typically differed by a factor of two in the rest."}, "notes": ["r²SCAN can give V, Cr or Mn moments that are too large, or that the real metal lacks, and may then make it far too soft. In one test, on ten metals in which a third or more of the atoms were of those elements and had at least 1 μB, three bulk moduli were 24 to 43% below the measured ones, and the rest within 18%.", "The remaining notes are on the crystal's structure and ground state.", "r²SCAN can give a metal moments that are too large, or that the real one lacks, and can choose the wrong order.", "r²SCAN's large moments on V made several metals' volumes over 5% too large in our tests."], "caution": "The crystal's structure or ground state is in some doubt; see the notes after the results.", "structure": {"cell": {"a": 6.022, "b": 3.979, "c": 7.308}, "sites": [["V", "4c", 0.0302, 0.25, 0.1962], ["Rh", "4c", 0.1552, 0.25, 0.5583], ["Ge", "4c", 0.2501, 0.25, 0.8824]], "relaxed_in": "r²SCAN", "starting_structure": "a calculated one from the Open Quantum Materials Database"}, "values": {"log_moment_slope_with_log_volume": 1.26, "hydrostatic_bulk_modulus_GPa": 163}, "ground_state": {"method": "r²SCAN", "program": "dft", "energy_above_hull_meV_per_atom": 0, "magnetic_order": "antiferromagnetic"}, "notes_on_the_results": {"notes": ["With 2% less and more volume (steps of 0.02 in ln V), and the shape and atoms relaxed, in the same magnetic order, the pressure changes by +3.40 and −3.12 GPa, which is a bulk modulus of 163 GPa. Each 1% of volume changes a by 0.55%, b by 0.27% and c by 0.19%.", "The integral of the spin density's size, which is 0.85 μB per atom, changes by −2.54% when squeezed and by +2.49% when stretched, so d ln m/d ln V is 1.26.", "The remaining notes are on the crystal's structure and ground state.", "Learned potentials relaxed some other structures of this formula and put them higher, and DFT didn't calculate them, so one may still be lower."]}, "run_times": {"this_property": ["r²SCAN relaxation in a fixed cell, 6 runs (12 atoms, 480 k-points, spin-polarised): from 43 s (3 steps) to 2.1 min (4 steps) on 16 vCPUs, summing to 8.5 min."]}}